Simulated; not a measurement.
{"formula": "Co2PdRhSe6", "space_group": "R3", "property": "band gap", "method": {"name": "HSE06, without phonons or spin–orbit coupling", "program": "dft", "known_error": "In our tests HSE06 left no gap in two magnets that are measured to have one of about 1 eV or more."}, "notes": ["The calculation keeps the crystal's symmetry, so it could miss a gap that needs orbitals or charges to order, or atoms to pair.", "The remaining notes are on the crystal's structure and ground state.", "Without a U, r²SCAN can turn an insulating sulfide or selenide with moments into a metal, as r²SCAN did GaV₄S₈ in our tests, though most such metals had no gap in HSE06 either.", "r²SCAN can give a metal moments that are too large, or that the real one lacks, and can choose the wrong order."], "values": {"band_gap_eV": 0.0, "sizes_of_the_largest_moments_within_atomic_spheres_μB": {"Co": 1.07, "Se": 0.12}}, "structure": {"cell": {"a": 6.219, "c": 16.329}, "sites": [["Co", "3a", 0, 0, 0], ["Co", "3a", 0, 0, 0.498], ["Pd", "3a", 0, 0, 0.1971], ["Rh", "3a", 0, 0, 0.6972], ["Se", "9b", 0.0196, 0.651, 0.7609], ["Se", "9b", 0.0219, 0.3766, 0.2628]], "relaxed_in": "r²SCAN", "starting_structure": "a calculated one from the Alexandria database"}, "ground_state": {"method": "r²SCAN", "program": "dft", "energy_above_hull_meV_per_atom": 73, "band_gap_eV": 0.0, "magnetic_order": "ferromagnetic"}, "notes_on_the_results": {"notes": ["It isn't counted as a half-metal in HSE06: the minority spin has a gap of 0.12 eV, but the Fermi level lies at or beyond its lower edge."]}, "run_times": {"this_property": ["HSE06 single point with band energies, 2 runs (10 atoms, 98 k-points, bands at 10 k-points, spin-polarised): 4.8 to 5.5 min each on 16 vCPUs (Intel Xeon).", "PBEsol+U single point, 6 runs (10 atoms, 16 k-points, spin-polarised): 8 to 62 s each on 4 vCPUs (Intel Xeon), summing to 2.0 min.", "PBEsol+U search for the lowest filling of the orbitals (10 atoms, 16 k-points, spin-polarised, light settings): 3.7 min on 4 vCPUs (Intel Xeon).", "Together these used 3.1 vCPU-hours."]}}